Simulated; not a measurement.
{"formula": "Hf(SeO3)2", "space_group": "P2_1/c", "property": "lattice thermal conductivity", "of": {"temperature_K": 600}, "method": {"name": "the phonons' Boltzmann equation with three-phonon, four-phonon and isotope scattering, and wave-like tunnelling between branches, on forces from r²SCAN", "program": "The DFT code, phono3py 4.13 and FourPhonon 1.3, with our own scripts for the force constants", "known_error": "In our tests near 300 K, some in PBEsol, crystals that were too anharmonic for this method or had imaginary modes came out at 0.3 to 4 times the measured value."}, "notes": ["The crystal is taken as perfectly ordered, and any mixing of its elements on one kind of site, as in a solid solution, would usually lower the conductivity, and greatly if their masses differ widely.", "An element's sites are numbered in the order in which the structure lists them.", "Wavevectors q are in the reciprocal axes of the conventional cell.", "The values leave out spin–orbit coupling.", "The remaining notes are on the crystal's structure and ground state.", "The gap in r²SCAN is typically 20 to 30% too narrow, by our tests."], "caution": "Some of these results are doubtful; see the notes after them.", "values": {"conductivity_W_per_m_K": null}, "structure": {"cell": {"a": 4.967, "b": 8.664, "c": 7.013, "beta": 110.53}, "sites": [["Hf", "2a", 0, 0, 0], ["Se", "4e", 0.351, 0.1337, 0.6651], ["O", "4e", 0.106, 0.0431, 0.7436], ["O", "4e", 0.241, 0.1802, 0.16], ["O", "4e", 0.3576, 0.6428, 0.6167]], "relaxed_in": "r²SCAN", "starting_structure": "a guess, made by putting other elements into another crystal's structure, and relaxing or resizing it with learned potentials"}, "ground_state": {"method": "r²SCAN", "program": "dft", "energy_above_hull_meV_per_atom": 0, "magnetic_order": "none"}, "notes_on_the_results": {"notes": ["The conductivity isn't settled, since at 600 K the calculated widths of its phonons are on average 11.3% of their frequencies, and we trust this perturbation theory only up to 8%. Without four-phonon scattering, whose calculated rates are unsure once they are so high, the mean width would be 5.7%. The fitted force constants give no imaginary phonon.", "The solution itself came to 0.88 W/(m K), as a mean over directions. That and the figures below may be far off, and count as no values. In our tests, crystals that were too anharmonic mostly came out at 0.4 to 0.9 times their measured conductivities, but CuI at 4 times. The force constants were fitted to the forces in 78 randomly displaced supercells, with Born charges found by perturbation theory with r²SCAN.", "By direction, the solution came to 1.04 W/(m K) along a, 0.91 along b and 0.65 along c, and its principal values are 0.65, 0.91 and 1.08. The lowest lies 2° from c.", "The heat capacity is 2.42 MJ/(m³ K). In displacements as large as classical thermal motion's, the cubic forces are 21% of the harmonic ones. The strongest bonds set that figure, which says little of a loosely held atom. Over all the modes, most of which carry little heat, the phonons' widths are on average 11.3% of their frequencies, and would be 5.7% without four-phonon scattering. Four-phonon collisions make 51% of the scattering of those that carry the heat.", "Half of the heat is carried by phonons below 47 cm⁻¹, and nine tenths below 326, in a spectrum that reaches 936 and whose widest gap runs from 508 to 685. Half is carried by free paths of over 1.3 nm, in modes that hold 2.5% of the heat capacity. Half is carried by phonons that are faster than 1.8 km/s, and half by those that live longer than 0.82 ps. These medians follow whichever modes still carry the heat, so more scattering can raise them.", "By frequency, in steps of 100 cm⁻¹ from zero, the shares of the heat are 71, 16, 2, 5, 1, 0 and 0%, with 5% above 700. By branch, counted from the lowest at each wavevector, the first 6 carry 19, 15, 17, 6, 3 and 4%, and the other 48 together 37%.", "These are the 8 modes with the largest shares of the heat on this mesh of 385 wavevectors, each with its number of equivalent wavevectors, its frequency, speed and lifetime, and their joint share: branch 3 at q = (1/11, 0, −1/7), ×2, 22 cm⁻¹, 2.9 km/s, 9.7 ps, 3.2%; branch 2 at q = (1/11, 0, −1/7), ×2, 17 cm⁻¹, 2.5 km/s, 12 ps, 2.8%; branch 3 at q = (0, 0, 1/7), ×2, 22 cm⁻¹, 3.5 km/s, 4.2 ps, 2.1%; branch 3 at q = (1/11, 1/5, −1/7), ×4, 32 cm⁻¹, 3.2 km/s, 2.8 ps, 2.0%; branch 1 at q = (0, 1/5, 1/7), ×4, 17 cm⁻¹, 2.4 km/s, 3.8 ps, 1.6%; branch 1 at q = (1/11, 1/5, −2/7), ×4, 25 cm⁻¹, 2.7 km/s, 3.5 ps, 1.4%; branch 1 at q = (1/11, 0, 0), ×2, 12 cm⁻¹, 1.9 km/s, 11 ps, 1.4%; branch 1 at q = (1/11, 1/5, 0), ×4, 17 cm⁻¹, 2.0 km/s, 4.6 ps, 1.3%. The modes nearest Γ also stand for the longer waves that the mesh misses, so their shares, and those of the lowest frequencies, depend on the mesh. The four-phonon rates are sampled at random, so the lifetime and share of a mode that is scattered mostly that way can be far off.", "It would be 54% higher without four-phonon scattering, the same with one isotope of each element, and the same by relaxation times, which treat every collision as resisting the flow. Tunnelling between modes gives 61% of it, or 0.54 W/(m K), which is left out of the shares of the heat above. Our own correction for the longest sound waves, which phono3py's mesh samples poorly, gives 4% of the conductivity. In grains of 100 nm, whose walls scatter every phonon, it is 0.86 W/(m K), or 98% as much. That includes 0.54 W/(m K) of tunnelling, which was calculated again with the walls' scattering added to the modes' widths. Of the heat in those grains, tunnelling aside, half is carried below 50 cm⁻¹ and nine tenths below 346, and the lowest three branches carry 48%. With tunnelling, the conductivity within such a grain is 1.01 W/(m K) along a, 0.90 along b and 0.63 along c. Tunnelling isn't calculated again for the mean values without four-phonon scattering and with one isotope of each element, but is held at 0.54 W/(m K).", "By the fitted force constants, the lowest optical mode at Γ is 25 cm⁻¹, with 48% of its kinetic energy on Hf, 33% on O (16% on O1) and 19% on Se; and the lowest mode of the waves that double the cell, at q = (0, 1/2, 0), is 21 cm⁻¹, with 44% of its kinetic energy on Hf, 28% on Se and 28% on O (11% on O1). Under 40 cm⁻¹ the fit can be off by tens of cm⁻¹, and can hide a weak instability. A mode can be low because its atoms are heavy, so these shares needn't show which atom is held most loosely.", "At 600 K its phonons are strongly damped. Heat then also shifts their frequencies, which is left out, and can change the value by a third or more.", "A separate calculation of its harmonic spectrum, by frozen waves, found no imaginary mode at its own wavevectors."]}, "run_times": {"this_property": ["Drawing of randomly displaced supercells: 2 s on 4 vCPUs (AMD EPYC).", "r²SCAN single point, 74 runs: from 8 s (90 atoms, 2 k-points) to 22 s (90 atoms, 6 k-points) on 16 vCPUs (AMD EPYC), summing to 16 min.", "r²SCAN single point, 8 runs: from 19 s (54 atoms, 4 k-points) to 24 s (72 atoms, 3 k-points) on 4 vCPUs (AMD EPYC), summing to 2.9 min.", "r²SCAN DFPT permittivity and Born charges with their ground state (18 atoms, 40 k-points, further k-points of its own for the field's response): 16 s on 16 vCPUs (AMD EPYC).", "phono3py and FourPhonon, phonon Boltzmann transport with three-phonon scattering and randomly sampled four-phonon processes, after a fit of force constants to given forces (18 atoms, 385 three-phonon q-points): 7.9 min on 16 vCPUs (AMD EPYC).", "Together these used 6.6 vCPU-hours."]}}